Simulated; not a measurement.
{"formula": "TaMo2Cr", "space_group": "P4mm", "property": "electric field gradients and quadrupole couplings", "method": {"name": "r²SCAN", "program": "dft", "known_error": "In our tests on 74 crystals, none a known magnet or with a U, 83 quadrupole couplings lay typically 10% from the measured ones, but small ones can be far off, and in four salts with nearly degenerate d orbitals Fe's Mössbauer splittings were mostly 1.6 to 3 times too large."}, "notes": ["The gradients are for atoms at rest. Vzz is the tensor's principal value of largest size. A coupling is the size of eQVzz/h, for the isotope's tabulated quadrupole moment Q (Stone, IAEA, INDC(NDS)-0833, 2021). A site's number counts its element's sites in the structure's order.", "Spin–orbit coupling is left out, which can move the gradients at and beside Ta. In our tests it moved some heavy elements' by next to nothing, and Bi's in Bi₂Se₃ by over half.", "The gradients are those of the magnetic state, whose order, uneven filling of the orbitals or slight distortion can give a site a gradient or an asymmetry that the structure's symmetry forbids. Where it makes a site's atoms differ, the largest is given. An NQR line leaves out the hyperfine field of that order, which would split it.", "The remaining notes are on the crystal's structure and ground state.", "r²SCAN puts the magnetic metals Cr, Fe and Co too low in energy beside many of their compounds, so one that has been made can seem unstable, most of all where that element is among its competing phases.", "r²SCAN can give a metal moments that are too large, or that the real one lacks, and can choose the wrong order."], "caution": "Some of these results are doubtful; see the notes after them.", "structure": {"cell": {"a": 3.118, "c": 6.253}, "sites": [["Ta", "1a", 0, 0, 0], ["Mo", "1a", 0, 0, 0.4849], ["Mo", "1b", 0.5, 0.5, 0.7336], ["Cr", "1b", 0.5, 0.5, 0.2479]], "relaxed_in": "r²SCAN", "starting_structure": "a calculated one from the Alexandria database"}, "values": {"sites": {"Ta": {"Vzz_1e21_V_per_m2": 3.15, "asymmetry": 0.0, "isotope": "181Ta", "quadrupole_coupling_size_MHz": 241, "highest_NQR_line_MHz": 51.7}, "Mo1": {"Vzz_1e21_V_per_m2": -1.34, "asymmetry": 0.0, "isotope": "95Mo", "quadrupole_coupling_size_MHz": 0.711, "highest_NQR_line_MHz": 0.213}, "Mo2": {"Vzz_1e21_V_per_m2": 1.89, "asymmetry": 0.0, "isotope": "95Mo", "quadrupole_coupling_size_MHz": 1.0, "highest_NQR_line_MHz": 0.301}, "Cr": {"Vzz_1e21_V_per_m2": -1.08, "asymmetry": 0.0, "Vzz_axis": "along c", "isotope": "53Cr", "quadrupole_coupling_size_MHz": 3.92, "highest_NQR_line_MHz": 1.96}}}, "ground_state": {"method": "r²SCAN", "program": "dft", "energy_above_hull_meV_per_atom": 147, "magnetic_order": "antiferromagnetic"}, "notes_on_the_results": {"notes": ["By Löwdin's projections, Cr's d orbitals hold 5.20 electrons, and dxy + dx²−y² − (dxz + dyz)/2 − dz² is −0.04, with z along the axis of Vzz. These counts move charge from anions to cations, so they compare only between sites with like neighbours, and to about 0.03 electron. A positive imbalance makes Vzz more positive, but uneven p orbitals, which aren't counted, often outweigh it.", "At Ta, Mo1 and Mo2, a coarser mesh of k-points may change the gradient by up to a quarter, or by 0.04 × 10²¹ V/m² where it is small."]}, "run_times": {"this_property": ["r²SCAN single point with electric field gradients, 2 runs (8 atoms, spin-polarised): 86 s (1,536 k-points) and 2.2 min (3,380 k-points) on 16 vCPUs (Intel Xeon).", "r²SCAN single point (8 atoms, 726 k-points, spin-polarised): 2.2 min on 4 vCPUs (Intel Xeon).", "Together these used 67 vCPU-minutes."]}}